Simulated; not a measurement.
{"formula": "Zr4RhAl", "space_group": "I422", "property": "orbital make-up of the electronic states", "method": {"name": "r²SCAN, with Löwdin's projections of the states", "program": "our DFT code", "known_error": "In our tests on 61 crystals, our DFT code and VASP agreed within 0.05 eV on a centre and 1 point on a share nine times in ten, but another choice of orbitals often changes a share by 10 to 60% of itself, and typically moves a centre by 0.1 eV, or by 0.3 for an early metal's d and 0.7 for a metal's p."}, "notes": ["Our DFT code projects the states on free atoms' orbitals, made orthogonal by Löwdin's method, and our own script averages over energy, so counts and shares are approximate.", "A shell's centre is the mean energy of the middle 80% of its filled states, over all its element's atoms, and its marks are the means around their 10% and 90% points. Its count includes its share of the bonds, so a formally empty shell has one too.", "Energies are from the Fermi level, and states are counted down to −12 eV, or −17 for Zr 4d and Al 3p. A shell may have gaps between its marks, so its centre is a mean and needn't be a level. Weight in a distant band can pull a mark far out, and the centre too.", "Densities of states are of both spins, and are converged to about 5%, except beside narrow peaks and in dips. Those at the Fermi level are averaged over about 0.1 eV, so beside a steep edge they take in its tail.", "The rest of the states lies in shells that aren't named, such as most elements' outer s, or in no orbital, as between the atoms. Most metals' empty p shells aren't projected on, so their neighbours' counts and shares take in part of that weight."], "structure": {"cell": {"a": 6.747, "c": 5.325}, "sites": [["Zr", "8j", 0.3417, 0.8417, 0.25], ["Rh", "2a", 0, 0, 0], ["Al", "2b", 0, 0, 0.5]], "relaxed_in": "r²SCAN", "starting_structure": "a calculated one from the Alexandria database"}, "values": {"filled_shells": {"Zr 4d": {"electrons_per_atom": 3.0, "centre_eV": -1.38, "lower_mark_eV": -3.6, "upper_mark_eV": -0.3}, "Rh 4d": {"electrons_per_atom": 8.3, "centre_eV": -2.99, "lower_mark_eV": -3.7, "upper_mark_eV": -1.4}, "Al 3p": {"electrons_per_atom": 2.4, "centre_eV": -2.17, "lower_mark_eV": -4.1, "upper_mark_eV": -0.4}}, "states_at_the_fermi_level_per_eV_per_atom": 0.8, "mean_states_per_eV_per_atom_in_ranges_from_the_fermi_level": {"−1.5 to 0 eV": 1.15, "−0.3 to 0 eV": 1.16, "0 to 0.3 eV": 0.72, "0 to 1.5 eV": 0.85}, "shares_at_the_fermi_level_percent": {"Zr 4d": 75, "Rh 4d": 7, "Al 3p": 6, "the rest": 13}, "states_at_the_fermi_level_per_eV_per_atom_of_its_element": {"Zr 4d": 0.9, "Rh 4d": 0.32, "Al 3p": 0.29}}, "ground_state": {"method": "r²SCAN", "program": "our DFT code", "energy_above_hull_meV_per_atom": 36, "magnetic_order": "none"}, "notes_on_the_results": {"notes": ["Within 1.5 eV of the Fermi level the density of states, per eV and atom and averaged over about 0.1 eV, is highest (1.77) at −0.55 eV. It stays above half of that from −1.08 to −0.03 eV. Within 1.5 eV of the Fermi level it is lowest (0.48) at −1.45 eV."]}, "run_times": {"this_property": ["Our DFT code, r²SCAN single point with density of states (6 atoms, 9×9×9 k-mesh, 16×16×16 k-mesh for the density of states): 19 s on 16 vCPUs (AMD EPYC)."]}}